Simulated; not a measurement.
{"formula": "C10H8O8Zn", "space_group": "C2/c", "property": "relaxed structure and formation energy", "method": {"name": "r²SCAN+rVV10", "program": "dft", "known_error": "On molecular and organic crystals with hydrogen in our tests, none with a Hubbard U, it put 14 formation energies 0.1 eV per atom below their measured enthalpies, and made volumes 5% too small, on average. Its competing phases and elements may have used one too. Put on one zero, their energies agreed within 0.13 meV per atom in nine of ten, but about one magnetic run in fifty ended in another state."}, "notes": ["The hull is built from a list of measured and predicted phases of these elements, in the same method. Most of those were relaxed by a learned potential and then loosely by DFT, which in a few left the potential's cell as it was.", "The formation energy leaves out zero-point energy, which matters with so much hydrogen.", "An organic compound can lie far above the hull and still keep, since its bonds change only over high barriers.", "The groups are judged by their atoms' distances, and leave out bonds to metals.", "A label such as H1 counts that element's sites, in the structure's order.", "The formation energy is relative to hcp Zn, H₂ molecules, graphite and O₂ molecules.", "Our list of phases has no other structure of this formula, so none was compared.", "The gap in r²SCAN+rVV10 is typically 20 to 30% too narrow, by our tests."], "values": {"formation_energy_eV_per_atom": -0.652, "energy_above_hull_meV_per_atom": 200, "cohesive_energy_eV_per_atom": 5.11, "band_gap_eV": 2.24, "gap_is_direct": false, "least_direct_gap_eV": 2.26, "density_g_per_cm3": 2.09, "volume_Å3_per_atom": 9.45, "magnetic_order": "none", "covalent_groups_of_non_metals_per_formula_unit": {"H2O": 2, "C10H4O6": 1}, "dimensions_of_bonding": 1, "is_polar": false, "nearest_neighbours_Å": {"H–O": 0.98, "H–C": 1.08, "C–O": 1.27, "Zn–O": 1.93}, "neighbours": {"Zn": "4 O (2 at 1.93 and 2 at 1.97 Å) [ZnO₄ tetrahedron, angles 101 to 118°]", "H1": "1 O at 1.00 Å, facing 1 O at 1.64 Å (O–H···O 178°)", "H2": "1 O at 0.98 Å, facing 1 O at 1.78 Å (O–H···O 169°)", "H3 and H4": "1 C at 1.08 Å", "C1": "2 O at 1.27 Å (123° apart) and 1 C at 1.45 Å", "C2 and C5": "1 O at 1.36 to 1.37 Å and 2 C at 1.37 to 1.45 Å", "C3 and C4": "1 H at 1.08 Å and 2 C at 1.37 to 1.41 Å (C–C–C 106 to 107°)", "O1": "1 C at 1.27 Å", "O2": "2 H at 0.98 and 1.00 Å (105° apart) and 1 Zn at 1.97 Å", "O3": "1 C at 1.27 Å and 1 Zn at 1.93 Å (C–O–Zn 115°)", "O4": "2 C at 1.36 and 1.37 Å (106° apart)"}, "lowest_mixture_of_other_formulas": [{"formula": "H2O", "space_group": "R-3", "share_of_atoms": 0.444, "formation_energy_eV_per_atom": -1.067, "structure_is_from": "the Materials Project"}, {"formula": "C", "share_of_atoms": 0.315}, {"formula": "ZnCO3", "space_group": "R-3c", "share_of_atoms": 0.185, "formation_energy_eV_per_atom": -1.623, "structure_is_from": "the Materials Project"}, {"formula": "CO2", "space_group": "Pa-3", "share_of_atoms": 0.056, "formation_energy_eV_per_atom": -1.384, "structure_is_from": "the Materials Project"}], "energy_above_that_mixture_meV_per_atom": 200}, "structure": {"cell": {"a": 15.095, "b": 5.841, "c": 11.788, "beta": 100.93}, "sites": [["Zn", "4e", 0, 0.1604, 0.25], ["H", "8f", 0.0134, 0.5138, 0.1192], ["H", "8f", 0.0382, 0.2925, 0.0562], ["H", "8f", 0.1314, 0.1011, 0.6041], ["H", "8f", 0.2207, 0.2785, 0.2], ["C", "8f", 0.0985, 0.187, 0.8671], ["C", "8f", 0.1736, 0.3469, 0.8874], ["C", "8f", 0.1978, 0.0431, 0.5962], ["C", "8f", 0.2444, 0.152, 0.1464], ["C", "8f", 0.2453, 0.3504, 0.4654], ["O", "8f", 0.0274, 0.2272, 0.9063], ["O", "8f", 0.04, 0.3581, 0.1335], ["O", "8f", 0.109, 0.0099, 0.8083], ["O", "8f", 0.1666, 0.4668, 0.4558]], "relaxed_in": "r²SCAN+rVV10", "before_relaxation": {"source": "a measured one from the Crystallography Open Database", "space_group": "C2/c", "cell": {"a": 15.355, "b": 5.888, "c": 11.99, "beta": 100.76}, "sites": [["Zn", "4e", 0, 0.1466, 0.25], ["H", "8f", 0.0121, 0.485, 0.123], ["H", "8f", 0.0368, 0.295, 0.074], ["H", "8f", 0.1428, 0.0941, 0.6036], ["H", "8f", 0.225, 0.2542, 0.1929], ["C", "8f", 0.0994, 0.1918, 0.8669], ["C", "8f", 0.1748, 0.3487, 0.8886], ["C", "8f", 0.1991, 0.0464, 0.596], ["C", "8f", 0.2453, 0.1488, 0.1459], ["C", "8f", 0.2457, 0.3506, 0.4655], ["O", "8f", 0.0301, 0.2326, 0.9059], ["O", "8f", 0.0362, 0.3477, 0.1341], ["O", "8f", 0.1088, 0.0191, 0.8064], ["O", "8f", 0.1679, 0.4669, 0.4573]]}}, "measured": ["Measured at 100 K: a = 15.355 Å, b = 5.888 Å, c = 11.990 Å and β = 100.76° (Huang et al., Acta Crystallographica B, 2017; COD 2108124). The relaxed volume is 4.2% smaller. In the measured cell, the relaxed fractional coordinates put every atom but H within 0.09 Å of its measured place, and every H within 0.22 Å. A measured place of H is often rough, above all where it was found with X-rays, which hardly see H and put it too near the atom that it is bonded to."], "notes_on_the_results": {"notes": ["DFT reaches this structure both by itself and after a learned potential has taken the relaxation's first steps. No distortion of lower symmetry was looked for, except any that an order of spins or orbitals brings, so the crystal may be unstable against one.", "The strongest bonds, judged by their lengths, form chains, and the shortest contact between those is H–O at 1.64 Å. Between atoms other than H it is O–O at 2.63 Å.", "No moments survive from a start with parallel spins.", "The band gap is indirect, from the zone-boundary point k = (1, 0, 0) to Γ. The least direct gap lies at the zone-boundary point k = (1, 0, 0). Here k is in the reciprocal axes of the conventional cell."]}, "run_times": {"relaxation_and_ground_state": ["The learned potential PET-MAD, first guess at the structure, which DFT may not use (54 atoms): 24 s on 4 vCPUs (Intel Xeon).", "r²SCAN+rVV10 single point, 2 runs (54 atoms, 24 k-points, spin-polarised): 14 to 15 s each on 16 vCPUs (AMD EPYC).", "r²SCAN+rVV10 relaxation, 4 runs (54 atoms): from 16 s (15 k-points, 8 steps) to 40 s (24 k-points, 14 steps) on 16 vCPUs (AMD EPYC), summing to 99 s.", "r²SCAN+rVV10 single point with band energies, 3 runs (54 atoms, 24 k-points): from 14 s (bands at 22 k-points) to 21 s (bands at 61 k-points) on 16 vCPUs (AMD EPYC), summing to 49 s.", "Together these used 49 vCPU-minutes."]}}